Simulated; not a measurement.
{"formula": "Zr4BiAs2P", "space_group": "P-6m2", "property": "electric field gradients and quadrupole couplings", "method": {"name": "r²SCAN", "program": "dft", "known_error": "In our tests on 74 crystals, 83 quadrupole couplings of various elements lay typically 10% from the measured ones, and within 25% four times in five, though small ones can be far off."}, "notes": ["The gradients are for atoms at rest. Vzz is the tensor's principal value of largest size. A coupling is the size of eQVzz/h, for the isotope's tabulated quadrupole moment Q (Stone, IAEA, INDC(NDS)-0833, 2021, and for Bi arXiv:2503.19488). A site's number counts its element's sites in the structure's order. The gradients are calculated with harder PAW data than usual, which can change the gradients at elements other than Bi by about a tenth.", "Spin–orbit coupling is left out, which can move the gradients at and beside Bi. In our tests it moved some heavy elements' by next to nothing, and Bi's in Bi₂Se₃ by over half.", "At Zr1, Zr2, As and P, a coarser mesh of k-points may change the gradient by up to a quarter, or by 0.04 × 10²¹ V/m² where it is small."], "structure": {"cell": {"a": 3.855, "c": 13.286}, "sites": [["Zr", "2g", 0, 0, 0.377], ["Zr", "2h", "1/3", "2/3", 0.1537], ["Bi", "1a", 0, 0, 0], ["As", "2i", "2/3", "1/3", 0.2633], ["P", "1d", "1/3", "2/3", 0.5]], "relaxed_in": "r²SCAN", "starting_structure": "a calculated one from the Open Quantum Materials Database"}, "values": {"sites": {"Zr1": {"Vzz_1e21_V_per_m2": -3.8, "asymmetry": 0.0, "isotope": "91Zr", "quadrupole_coupling_size_MHz": 16.2, "highest_NQR_line_MHz": 4.85}, "Zr2": {"Vzz_1e21_V_per_m2": -0.88, "asymmetry": 0.0, "isotope": "91Zr", "quadrupole_coupling_size_MHz": 3.75, "highest_NQR_line_MHz": 1.13}, "Bi": {"Vzz_1e21_V_per_m2": -10.8, "asymmetry": 0.0, "Vzz_axis": "along c", "isotope": "209Bi", "quadrupole_coupling_size_MHz": 110, "highest_NQR_line_MHz": 18.4}, "As": {"Vzz_1e21_V_per_m2": 1.92, "asymmetry": 0.0, "isotope": "75As", "quadrupole_coupling_size_MHz": 14.5, "highest_NQR_line_MHz": 7.23}, "P": {"Vzz_1e21_V_per_m2": -0.91, "asymmetry": 0.0}}}, "ground_state": {"method": "r²SCAN", "program": "dft", "energy_above_hull_meV_per_atom": 73, "magnetic_order": "none"}, "notes_on_the_results": {"notes": ["By Löwdin's projections, Bi's p orbital along the axis of Vzz holds 1.28 electrons, and the two across it 1.20 each on average. These counts move charge from anions to cations, so they compare only between sites with like neighbours, and to about 0.03 electron. In our tests an imbalance of under 0.2 electron followed the gradient poorly."]}, "run_times": {"this_property": ["r²SCAN single point with electric field gradients (8 atoms, 3,087 k-points, 800 eV cutoff): 41 s on 16 vCPUs (Intel Xeon).", "r²SCAN single point with electric field gradients (8 atoms, 1,445 k-points, 800 eV cutoff): 38 s on 4 vCPUs (AMD EPYC).", "r²SCAN single point (8 atoms, 676 k-points): 25 s on 4 vCPUs (AMD EPYC).", "Together these used 15 vCPU-minutes."]}}